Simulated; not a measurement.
{"formula": "ZnNi2AsO6", "space_group": "P1", "property": "orbital make-up of the electronic states", "method": {"name": "r²SCAN+U (U = 2.4 eV on Ni), with Löwdin's projections of the states", "program": "our DFT code", "known_error": "In our tests on eleven compounds of Cr to Ni, VASP's U, which acts on other orbitals than our DFT code's, gave the d states 1 to 9 points more of the valence edge, in one made the lowest empty state another band's, and moved the d states' centre up by up to 0.4 eV and the anion's p down by up to 0.6 in the five where those were compared, while another choice of orbitals often changes a share by 10 to 60% of itself."}, "notes": ["Our DFT code projects the states on free atoms' orbitals, made orthogonal by Löwdin's method, and our own script averages over energy, so counts and shares are approximate.", "A shell's centre is the mean energy of the middle 80% of its filled states, over all its element's atoms, and its marks are the means around their 10% and 90% points. Its count includes its share of the bonds, so a formally empty shell has one too.", "What a shell has below the lowest energy that is counted, as in the 2s bands of N, O and F, is left out, so its count can be short.", "In our tests against measurement (in arXiv:1505.05245 and arXiv:2007.11150), r²SCAN put the d states of Zn and Cd 1.6 to 3.2 eV too high.", "Energies are from the valence-band top, and states are counted down to −12 eV, or −17 for Zn 3d and As 4s. A shell may have gaps between its marks, so its centre is a mean and needn't be a level. Weight in a distant band can pull a mark far out, and the centre too.", "The U lowers the filled states of the shell that it acts on and raises the empty ones, so these figures depend on its size.", "The shares of the highest filled and the lowest empty state are means over any states that are degenerate with them. Those within 0.3 eV can differ, since a flatter band nearby can outweigh that state.", "The rest of the states lies in shells that aren't named, such as most elements' outer s, or in no orbital, as between the atoms. Most metals' empty p shells aren't projected on, so their neighbours' counts and shares take in part of that weight.", "The remaining notes are on the crystal's structure and ground state.", "In our tests on oxides of divalent Mn or Ni, the gap in r²SCAN with a U was mostly too narrow, by up to 1.8 eV.", "r²SCAN+U can choose the wrong magnetic order, or give one to a crystal that really has none."], "caution": "The crystal's structure or ground state is in some doubt; see the notes after the results.", "structure": {"cell": {"a": 4.888, "b": 4.946, "c": 5.302, "alpha": 116.77, "beta": 90.06, "gamma": 118.56}, "sites": [["Zn", "1a", 0, 0, 0], ["Ni", "1a", 0.213, 0.4283, 0.6292], ["Ni", "1a", 0.7256, 0.4585, 0.1721], ["As", "1a", 0.5263, 0.0507, 0.5714], ["O", "1a", 0.1585, 0.6006, 0.3846], ["O", "1a", 0.3258, 0.2523, 0.8356], ["O", "1a", 0.422, 0.2279, 0.3734], ["O", "1a", 0.6029, 0.9461, 0.845], ["O", "1a", 0.7815, 0.9437, 0.3626], ["O", "1a", 0.9125, 0.5119, 0.8295]], "relaxed_in": "r²SCAN+U (U = 2.4 eV on Ni)", "starting_structure": "a calculated one from the Alexandria database"}, "values": {"filled_shells": {"Zn 3d": {"electrons_per_atom": 9.9, "centre_eV": -4.83, "lower_mark_eV": -6.1, "upper_mark_eV": -2.8}, "Ni 3d": {"electrons_per_atom": 8.1, "centre_eV": -3.12, "lower_mark_eV": -5.7, "upper_mark_eV": -1.2}, "As 4s": {"electrons_per_atom": 0.7, "centre_eV": -9.91, "lower_mark_eV": -10.4, "upper_mark_eV": -5.9}, "As 4p": {"electrons_per_atom": 1.1, "centre_eV": -6.08, "lower_mark_eV": -7.2, "upper_mark_eV": -2.9}, "O 2p": {"electrons_per_atom": 5.1, "centre_eV": -3.54, "lower_mark_eV": -6.9, "upper_mark_eV": -0.9}}, "shares_within_0.3_eV_of_the_valence_band_top_percent": {"O 2p": 68, "Ni 3d": 27, "Zn 3d": 2, "the rest": 3}, "shares_within_0.3_eV_of_the_conduction_band_bottom_percent": {"O 2p": 56, "Ni 3d": 39, "Zn 3d": 1, "As 4p": 1, "the rest": 4}, "shares_of_the_highest_filled_state_percent": {"O 2p": 69, "Ni 3d": 27, "Zn 3d": 1, "the rest": 2}, "shares_of_the_lowest_empty_state_percent": {"O 2p": 55, "Ni 3d": 39, "As 4p": 1, "Zn 3d": 1, "the rest": 5}}, "ground_state": {"method": "r²SCAN+U", "program": "our DFT code", "energy_above_hull_meV_per_atom": 43, "magnetic_order": "antiferromagnetic"}, "notes_on_the_results": {"notes": ["The remaining notes are on the crystal's structure and ground state.", "The electrons with a U may settle in several states, and this is the lowest that a search found in this cell."]}, "run_times": {"this_property": ["Our DFT code, r²SCAN+U single point with density of states (20 atoms, 144 k-points, 1,056-point k-mesh for the density of states, spin-polarised): 4.5 min on 16 vCPUs (AMD EPYC)."]}}